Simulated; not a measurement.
{"formula": "Ti8Bi2Sb", "space_group": "C2/m", "property": "Mössbauer parameters", "of": {"nucleus": "121Sb"}, "method": {"name": "r²SCAN", "program": "dft", "known_error": "In our tests its isomer shifts missed 16 measured ones by 0.5 mm/s on average, and its quadrupole couplings missed 83 measured ones of various elements, three of them Sb's, by 10% in the median."}, "notes": ["The parameters are for atoms at rest. Velocities are for the γ ray of 37.13 keV. The coupling is eQVzz, for the ground level's tabulated quadrupole moment Q of −543 mb (Stone, IAEA, INDC(NDS)-0833, 2021).", "The hyperfine field rests on the calculated magnetic order, leaves out its orbital and dipolar parts, and isn't given as a value. At Sb in Pd₂MnSb it was 15% too large (Phys. Rev. C 13, OSTI 7362589).", "The isomer shift is against InSb, from the density at the nucleus by a straight line that is fitted to the measured shifts of 16 sites. In our tests that line put InSb itself at +0.47 mm/s, and not at zero. How well it ranks similar crystals hasn't been tested.", "Spin–orbit coupling is left out, which can move the gradients at and beside Bi and Sb. In our tests it moved some heavy elements' by next to nothing, and Bi's in Bi₂Se₃ by over half.", "The gradients are those of the magnetic state, whose order, uneven filling of the orbitals or slight distortion can give a site a gradient or an asymmetry that the structure's symmetry forbids.", "Where the asymmetry is near 1, the signs and Vzz's axis say little.", "The remaining notes are on the crystal's structure and ground state.", "r²SCAN can give a metal moments that are too large, or that the real one lacks, and can choose the wrong order."], "structure": {"cell": {"a": 14.135, "b": 4.638, "c": 7.148, "beta": 117.87}, "sites": [["Ti", "4i", 0.0844, 0, 0.4414], ["Ti", "4i", 0.1749, 0, 0.8956], ["Ti", "4i", 0.3557, 0, 0.8124], ["Ti", "4i", 0.4682, 0, 0.2523], ["Bi", "4i", 0.294, 0, 0.3537], ["Sb", "2a", 0, 0, 0]], "relaxed_in": "r²SCAN", "starting_structure": "a calculated one from the Alexandria database"}, "values": {"sites": {"Sb": {"isomer_shift_mm_per_s": 2.69, "quadrupole_coupling_mm_per_s": 2.86, "Vzz_1e21_V_per_m2": 6.52, "asymmetry": 0.97, "contact_hyperfine_field_T": null}}}, "ground_state": {"method": "r²SCAN", "program": "dft", "energy_above_hull_meV_per_atom": 57, "magnetic_order": "antiferromagnetic"}, "notes_on_the_results": {"notes": ["At Sb the asymmetry is so near 1 that the quadrupole coupling and Vzz have no sign.", "At Sb the calculation gives a contact hyperfine field of zero.", "By Löwdin's projections, Sb's valence shell holds 1.51 s and 3.83 p electrons, of which the p orbital along the axis of Vzz holds 1.29 electrons, and the two across it 1.27 each on average. These counts move charge from anions to cations, so they compare only between sites with like neighbours, and to about 0.03 electron. In our tests an imbalance of under 0.2 electron followed the gradient poorly. In a few test crystals an s electron was worth about −19 mm/s of shift, and a p electron +1."]}, "run_times": {"this_property": ["r²SCAN single point with electric field gradients, 2 runs (22 atoms, spin-polarised): 71 s (210 k-points) and 2.7 min (448 k-points) on 16 vCPUs (AMD EPYC).", "r²SCAN single point (22 atoms, 210 k-points, spin-polarised): 1.8 min on 16 vCPUs (AMD EPYC).", "Together these used 91 vCPU-minutes."]}}